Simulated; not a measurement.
{"material": "perovskite LaScO₃, as a (001) film at +3% biaxial strain", "wanted": "its permittivity, soft modes and gap, as a capacitor's dielectric", "series": ["perovskite LaMO₃, as a (001) film at +3% biaxial strain: M changes", "perovskite LaScO₃, as a (001) film under biaxial strain: the strain changes", "perovskite AScO₃, as a (001) film at +3% biaxial strain: A changes"], "method": "Plane-wave PAW DFT in VASP 6.6.1 (a patched build, r10), at 0 K and without spin, in a neutral periodic cell, La₄Sc₄O₁₂. It has a cutoff of 600 eV, mostly the GW potentials, a correction for Pulay stress, and 16 k-points, moved a quarter of a step off Γ. The learned potential PET-MAD searched for distortions from 34 shaken starts, in 2 orientations, and PBEsol relaxed its lowest minimum. Each functional relaxed the atoms and the lattice itself, and went on downhill wherever a vibration at Γ was unstable, alone or with a strain, whose stiffness was taken from the learned potential. So only distortions with this cell's period were tried. The film is a bulk cell with no surfaces, which can stretch and shear out of its plane. Its strain is counted from the stress-free cell's lattice in the same functional, made cubic at its own volume, and is positive in tension. Force constants are by central differences: along all 57 directions in PBEsol, and along the soft and polar ones (12 in r²SCAN+rVV10 and 11 in the LDA) in the others, with PBEsol's between the rest. Optical permittivities and Born charges are by perturbation theory, which VASP doesn't have for meta-GGAs. So each permittivity that is labelled r²SCAN+rVV10 has that functional's structure and forces, but PBEsol's optical part and Born charges on that structure. For fields of 1 MV/cm, the atoms are relaxed at fixed strain under the field's forces on their zero-field Born charges, with the symmetry that the field leaves. Gaps are on a finer mesh through Γ. A hybrid's is for the r²SCAN+rVV10 structure, as PBEsol's gap there plus the hybrid's change from it on a coarse mesh. The dielectric-dependent hybrid is PBE0 with its share of exact exchange set to 1 over PBEsol's mean optical permittivity there.", "definitions": "Permittivities are relative and at fixed strain, for one domain with classical ions at 0 K, and have no part from moving walls, hopping defects or carriers. a, b and c are the conventional axes of the ideal perovskite structure, as this cell deforms them. Where it shears them, values along a, b and c are along the three perpendicular directions that lie nearest to them. A mean is a third of the trace. A numerical range is for every force constant being 0.1 eV/Å² stiffer or softer, and a permittivity is given as over a value where a direction that carries a dipole is too flat to resolve. The permittivity between two fields is the change in electric displacement over the change in field, each applied to the relaxed cell. An axis's soft mode is the lowest transverse vibration that gives at least a tenth of the ions' permittivity along it, or else the one that gives most. Where several give about a tenth, a slight change in the forces can change which that is. Even with no strain, a film's plane can split equal vibrations, and so their share. A negative frequency is an imaginary one. A polar distortion is one that allows a polarisation which the ions on their ideal sites wouldn't, and may be only a dopant's off-centring. Shifts are from the nearest ideal sites, less the anions' mean shift. Their polarisation has no part from the electrons, and includes that of the atoms that move around a dopant or vacancy, which isn't ferroelectricity. Space groups hold within 0.012 Å, and coordinations are Hoppe's effective ones. A cell's framework is the bonds of the cations on Sc's sites, up to 1.3 times each one's mean length. The cell counts as its phase while it keeps most of the ideal framework's bonds, gains few others, and keeps roughly its shape, so it may be tilted, distorted, or rebuilt around a dopant.", "known_errors": ["Against measurements, where the first method is judged by marks that were set beforehand. In these checks alone, a cell with any polar distortion counts as having a 1/ε of 0, since none of the measured crystals is ferroelectric.", "1/ε of zirconates, hafnates, scandates and like perovskites at room temperature, in r²SCAN+rVV10, PBEsol and the LDA: 22 values are off by a mean 10%, 13% and 11%, or with signs −2.5%, −8% and −2.3% (mark 20%). That passes.", "1/ε between undoped oxides or their axes, in r²SCAN+rVV10, PBEsol and the LDA: 20 changes are off by 23%, 24% and 26% of their mean size (mark 50%); the sign is right in 20, 20 and 20 of 20 (mark 80%). That passes. Scored again afterwards, with each polar cell's own permittivity: 20 changes are off by 24%, 26% and 26% of their mean size; the sign is right in 20, 19 and 20 of 20.", "Anatase's soft mode under strain, with no measurement on strained rutile, in r²SCAN+rVV10, PBEsol and the LDA: 3 changes are off by 113%, 121% and 62% of their mean size (mark 50%); the sign is right in 3, 3 and 3 of 3 (mark 100%). That misses.", "The permittivity in a field has no check against measurements for such oxides.", "Undoped oxides' soft modes at room temperature, in r²SCAN+rVV10, PBEsol and the LDA: 11 values are off by a mean 17%, 27% and 15%, or with signs −14%, −27% and −9% (mark 15%). That misses.", "Lattice constants from rutile to RuO₂, IrO₂ and SnO₂, in r²SCAN+rVV10, PBEsol and the LDA: 6 changes are off by 10%, 17% and 16% of their mean size (mark 20%); the sign is right in 6, 6 and 6 of 6 (mark 100%). That passes.", "Undoped oxides' lattice constants at room temperature, in r²SCAN+rVV10, PBEsol and the LDA: 12 values are off by a mean 0.2%, 0.3% and 1.2%, or with signs −0.2%, −0.3% and −1.2% (mark 0.5%). That passes.", "Undoped oxides' optical permittivity, which for the first method is PBEsol's on its structure, in r²SCAN+rVV10, PBEsol and the LDA: 7 values are off by a mean 15%, 16% and 15%, or with signs 15%, 16% and 15% (mark 10%). That misses.", "Undoped oxides' gaps, mostly optical ones, in HSE06, the dielectric-dependent hybrid, r²SCAN+rVV10, PBEsol and the LDA: 18 values are off by a mean 8%, 6%, 29%, 42% and 40%, or with signs −2.6%, 3.0%, −29%, −42% and −40% (mark 10%); 11 changes are off by 38%, 20%, 38%, 48% and 43% of their mean size (mark 50%); the sign is right in 10, 11, 10, 9 and 10 of 11 (mark 80%). That passes.", "A ferroelectric cell's permittivity is that of one frozen domain. So a dopant or strain that makes it more polar can lower it here, and yet raise it at room temperature, by bringing the Curie point nearer. No such permittivity has a check against measurements.", "A finer k-mesh moved a soft mode's force constant by up to 0.1 eV/Å² in rutile, anatase and SrTiO₃, which is about 3% of a permittivity of 100, and 30% of one of 1,000. Equivalent axes can differ by as much. Four cases were repeated whole on finer meshes, which moved their gaps by under 1%.", "In the first 63 repeats in Quantum ESPRESSO, with other potentials, PBEsol's 1/ε differed by a median 3%. Soft crystals differed more: KTaO₃'s permittivity was about 330 here and 2,500 there, and BaO's 109 and 75.", "The learned potential slightly favours polar forms. Of the first 135 cells that were searched again from another seed, two ended lower, by 1 and 4 meV per formula unit. "], "static_permittivity_normal_to_the_film": {"r²SCAN+rVV10": 28.1, "PBEsol": 29.2, "LDA": 27.6}, "static_permittivity_along_a_b_c": {"r²SCAN+rVV10": [41.2, 40.9, 28.1], "PBEsol": [43.9, 45.2, 29.1], "LDA": [40.8, 42.7, 27.6]}, "mean_static_permittivity": {"r²SCAN+rVV10": 36.7, "PBEsol": 39.4, "LDA": 37.0}, "optical_permittivity_along_a_b_c": {"PBEsol on the r²SCAN+rVV10 structure": [5.11, 4.95, 5.12], "PBEsol": [5.1, 4.93, 5.12], "LDA": [5.13, 4.96, 5.13]}, "normal to the film": {"static_permittivity's_numerical_range": {"r²SCAN+rVV10": [27.7, 28.6], "PBEsol": [28.7, 29.7], "LDA": [27.2, 28.1]}, "permittivity_between_fields_of_±1_MV_per_cm": {"r²SCAN+rVV10": 27.9, "PBEsol": 29.2, "LDA": 27.8}, "polarisation_gained_in_each_field_uC_per_cm2": {"r²SCAN+rVV10": [2.38, 2.38], "PBEsol": [2.5, 2.5], "LDA": [2.37, 2.37]}, "energy_stored_in_each_field_J_per_cm3": {"r²SCAN+rVV10": [1.18, 1.18], "PBEsol": [1.25, 1.25], "LDA": [1.19, 1.19]}}, "soft_mode_along_a_b_c_per_cm": {"r²SCAN+rVV10": [96, 121, 156], "PBEsol": [94, 116, 142], "LDA": [99, 120, 147]}, "its_share_of_the_ions'_permittivity": {"r²SCAN+rVV10": [0.11, 0.55, 0.48], "PBEsol": [0.11, 0.54, 0.11], "LDA": [0.11, 0.54, 0.17]}, "the_cell's_lowest_and_highest_optical_vibration_per_cm": {"PBEsol": [86, 638]}, "gap_eV": {"r²SCAN+rVV10": 4.42, "PBEsol": 3.87, "LDA": 3.83, "HSE06": 5.77, "dielectric-dependent hybrid": 5.98}, "dielectric-dependent_hybrid's_share_of_exact_exchange": 0.198, "space_group": {"r²SCAN+rVV10": "P2_1/m", "PBEsol": "P2_1/m", "LDA": "P2_1/m"}, "a_b_c_A": {"r²SCAN+rVV10": [4.163, 4.163, 3.958], "PBEsol": [4.148, 4.148, 3.944], "LDA": [4.113, 4.113, 3.911]}, "angles_deg": {"r²SCAN+rVV10": [90.0, 88.6, 90.0], "PBEsol": [90.0, 88.5, 90.0], "LDA": [90.0, 88.6, 90.0]}, "volume_per_formula_unit_A3": {"r²SCAN+rVV10": 68.57, "PBEsol": 67.83, "LDA": 66.12}, "mean_polar_shift_of_Sc_along_a_b_c_A": {"r²SCAN+rVV10": [0.0, 0.0, 0.0], "PBEsol": [0.0, 0.0, 0.0], "LDA": [0.0, 0.0, 0.0]}, "mean_angle_at_the_anions_that_join_octahedra_deg": {"r²SCAN+rVV10": 148.0, "PBEsol": 147.3, "LDA": 147.8}, "as_a_film": {"normal_along_a_b_c": [-0.01, 0.0, 1.0], "mean_stress_in_the_plane_GPa": {"r²SCAN+rVV10": 8.3, "PBEsol": 7.9, "LDA": 8.6}, "energy_over_the_stress-free_cell_meV_per_formula_unit": {"r²SCAN+rVV10": 107.7, "PBEsol": 102.8, "LDA": 110.7}}, "what_explains_them_in_r²SCAN+rVV10": {"by_element": {"La": {"mean_bond_A": 2.528, "shortest_bond_A": 2.387, "coordination": 6.3, "largest_shift_A": 0.27, "mean_PBEsol_born_charge_along_a_b_c_e": [4.32, 3.92, 4.29]}, "Sc": {"mean_bond_A": 2.124, "shortest_bond_A": 2.062, "coordination": 5.9, "largest_shift_A": 0.0, "mean_PBEsol_born_charge_along_a_b_c_e": [3.96, 3.98, 4.19]}, "O": {"largest_shift_A": 0.61, "mean_PBEsol_born_charge_along_a_b_c_e": [-2.76, -2.63, -2.83]}}, "framework's_bonds": {"ideal": 24, "lost": 0, "new": 0}, "valence_edge": {"over_the_mean_potential_at_the_oxygen_cores_eV": 121.56, "elements'_shares": {"O": 0.95}}, "conduction_edge": {"over_the_mean_potential_at_the_oxygen_cores_eV": 125.98, "elements'_shares": {"Sc": 0.6, "La": 0.35}}}, "changes": {"from": "perovskite LaScO₃, as a (001) film at 0% biaxial strain", "1000 over the static permittivity normal to the film": {"r²SCAN+rVV10": 1.8, "PBEsol": 2.1, "LDA": 2.2, "methods_agree_on_the_sign": "yes"}, "1000 over the mean static permittivity": {"r²SCAN+rVV10": -6.4, "PBEsol": -6.2, "LDA": -6.4, "methods_agree_on_the_sign": "yes"}, "the permittivity between fields of ±1 MV/cm normal to the film": {"r²SCAN+rVV10": -1.6, "PBEsol": -2.0, "LDA": -1.7, "methods_agree_on_the_sign": "yes"}, "the gap, in eV": {"r²SCAN+rVV10": -0.09, "PBEsol": -0.06, "LDA": -0.06, "HSE06": -0.1, "dielectric-dependent hybrid": -0.09, "methods_agree_on_the_sign": "yes"}}, "r²SCAN+rVV10_structure": {"cell_A": [[4.257, 0.0, 3.957], [-4.069, 0.0, 3.957], [0.0, -8.325, 0.0]], "fractional_positions": {"La": "0.0414 0.0170 0.5000; 0.9586 0.9830 0.0000; 0.5451 0.4903 0.5000; 0.4549 0.5097 0.0000", "Sc": "0.0000 0.5000 0.7500; 0.0000 0.5000 0.2500; 0.5000 0.0000 0.7500; 0.5000 0.0000 0.2500", "O": "0.9690 0.5992 0.5000; 0.0310 0.4008 0.0000; 0.2947 0.2948 0.6981; 0.4646 0.9018 0.5000; 0.2947 0.2948 0.3019; 0.5354 0.0982 0.0000; 0.2045 0.7958 0.8068; 0.2045 0.7958 0.1932; 0.7955 0.2042 0.6932; 0.7053 0.7052 0.8019; 0.7955 0.2042 0.3068; 0.7053 0.7052 0.1981"}}, "run_times": ["a search with the learned potential PET-MAD, 2 runs (20 atoms): 69 to 70 s each on 16 vCPUs (AMD EPYC).", "PBEsol relaxation in VASP, 4 runs (20 atoms): 144 to 726 s each on 16 vCPUs (AMD EPYC, Intel Xeon).", "PBEsol forces on displaced atoms in VASP, 5 runs (20 atoms): 753 to 1,097 s each on 16 vCPUs (AMD EPYC, Intel Xeon).", "r²SCAN+rVV10 relaxation in VASP, 2 runs (20 atoms): 643 to 784 s each on 16 vCPUs (AMD EPYC, Intel Xeon).", "PBEsol permittivity and Born charges by perturbation theory in VASP, 3 runs (20 atoms): 1,111 to 2,696 s each on 16 vCPUs (AMD EPYC, Intel Xeon).", "r²SCAN+rVV10 forces on displaced atoms in VASP, 6 runs (20 atoms): 616 to 1,093 s each on 16 vCPUs (AMD EPYC, Intel Xeon).", "r²SCAN+rVV10 relaxation under constant forces in VASP (20 atoms): 1,077 s on 16 vCPUs (AMD EPYC).", "r²SCAN+rVV10 levels on a fine mesh in VASP (20 atoms): 444 s on 16 vCPUs (AMD EPYC).", "PBEsol relaxation under constant forces in VASP (20 atoms): 215 s on 16 vCPUs (AMD EPYC).", "PBEsol levels on a fine mesh in VASP, 3 runs (20 atoms): 169 to 265 s each on 16 vCPUs (AMD EPYC).", "LDA relaxation in VASP, 2 runs (20 atoms): 208 to 294 s each on 16 vCPUs (AMD EPYC).", "LDA forces on displaced atoms in VASP, 2 runs (20 atoms): 513 to 1,081 s each on 16 vCPUs (AMD EPYC).", "LDA permittivity and Born charges by perturbation theory in VASP (20 atoms): 819 s on 16 vCPUs (AMD EPYC).", "LDA relaxation under constant forces in VASP (20 atoms): 254 s on 16 vCPUs (AMD EPYC).", "LDA levels on a fine mesh in VASP (20 atoms): 206 s on 16 vCPUs (AMD EPYC).", "HSE06 single point in VASP, 2 runs (20 atoms): 379 to 415 s each on 32 vCPUs (AMD EPYC, Intel Xeon).", "dielectric-dependent hybrid single point in VASP (20 atoms): 555 s on 32 vCPUs (AMD EPYC)."]}